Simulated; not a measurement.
{"formula": "ZnCO3", "space_group": "R-3c", "property": "point defect", "of": {"defect": "Zn vacancy"}, "method": {"name": "r²SCAN supercell at one k-point, searched from several starting structures in PBEsol, corrected for its size, and set against HSE06's band edges", "program": "VASP 6.6.1, with our DFT code for the band edges and the permittivity, and pydefect 0.10.1 for the correction", "known_error": "This sort of defect wasn't checked systematically, but donors' levels deeper than 0.1 eV were 0.4 eV from measured ones on average, and anion vacancies' 0.6 eV, and localised holes were up to 0.8 eV too deep; formation energies were 0.5 eV off for Schottky and Frenkel pairs, nearly all in halides, and a like calculation of neutral oxygen vacancies was 0.8 eV off."}, "notes": ["Charges from +4 to −2 were calculated, in a supercell of 110 atoms whose images lie 10.3 Å apart. There, at one mean-value k-point, away from Γ, VASP relaxed 32 defect structures with PBEsol, and then, with r²SCAN, the best at each charge that the defect held. A relaxation stops, often at its first step in the second functional, once it is predicted to gain under 4 meV more in the first or 8 meV in the second, and that gain is counted. One that runs out of steps may have up to 50 meV left. The size correction (after Kumagai and Oba) uses a static permittivity of 8.9 to 10.1 by axis.", "At a charge of 0 or above, the vacancy's holes can bond the anions around it in many ways. So further starting structures brought those anions together, or moved one towards the empty site. The most promising new structures, if any, were also relaxed in r²SCAN, and count where it finds them clearly lower. A still lower one isn't ruled out.", "The remaining notes are on the crystal's structure and ground state.", "The gap in r²SCAN is typically 20 to 30% too narrow, by our tests."], "caution": "Some of these results are doubtful; see the notes after them.", "values": {"host_band_gap_eV": 5.83, "stable_charges": [0, -1, -2], "further_charges_may_be_stable": true, "transition_levels": [{"charges": "0/-1", "above_valence_band_eV": null, "below_conduction_band_eV": null}, {"charges": "-1/-2", "above_valence_band_eV": 1.62, "below_conduction_band_eV": 4.21, "kind": "hole localised at the defect"}], "formation_energy_with_fermi_level_at_valence_band_top_eV": {"0": null, "-1": 4.85, "-2": 6.46}, "formation_energy_with_fermi_level_in_mid_gap_eV": 0.64, "growth_for_these_energies": {"favours_the_defect": "most", "chemical_potentials_from_elements_at_0_K_eV": {"Zn": -2.67}, "in_equilibrium_with": ["O₂ gas at 1000 K and 1 bar", "solid CO₂ from the Materials Project"]}, "opposite_growth": {"chemical_potentials_from_elements_at_0_K_eV": {"Zn": -0.97}, "in_equilibrium_with": ["elemental C", "solid ZnO from the Materials Project"], "adds_to_formation_energy_eV": 1.7}, "unpaired_electrons": {"-1": 1, "-2": 0}, "capture_of_a_carrier": {"charge_before": -1, "captures": "electron", "zero_phonon_line_eV": 4.21, "relaxation_energy_eV": 1.24, "mean_phonon_energy_meV": 102, "huang_rhys_factor": 12.2, "classical_barrier_to_nonradiative_capture_eV": 1.77, "emission_peak_if_radiative_eV": 2.97, "emission_width_at_300_K_eV": 0.86}}, "structure": {"cell": {"a": 4.65, "c": 14.959}, "sites": [["Zn", "6b", 0, 0, 0], ["C", "6a", 0, 0, 0.25], ["O", "18e", 0.2763, 0, 0.25]], "relaxed_in": "r²SCAN", "starting_structure": "a measured one from the Crystallography Open Database"}, "ground_state": {"method": "r²SCAN", "program": "our DFT code", "energy_above_hull_meV_per_atom": 0, "magnetic_order": "none"}, "notes_on_the_results": {"notes": ["Aligned by the mean electrostatic potential, HSE06's valence-band top lies 0.97 eV below r²SCAN's, and its conduction-band bottom 0.48 eV above r²SCAN's, whose gap is 4.37 eV with the supercell's settings. Unless it is said below, a deep level stays put while those edges move, so its depth changes by that edge's shift.", "The level (0/−1) isn't given: a further hole may well be held like the one before it, but this method can't show how deeply. At the level (−1/−2) the hole is localised on a single O (one with 1 C and 1 Zn neighbours). Its energy is taken from the orbital that it empties, in the distorted cell with that orbital filled, since r²SCAN would spread it out, and moves with the valence-band top from r²SCAN to HSE06. It isn't known whether the defect can turn positive.", "At a charge of −2, its 6 nearest O (at first 2.11 Å away) move about 0.15 Å outwards. At a charge of −1 the defect has the localised hole. 61% of its orbital is on one O, with 28% in all on two more O nearby. The first O's bond to C, of 1.25 Å, lengthens by 0.04 Å, and its bond to Zn, of 1.99 Å, lengthens by 0.20 Å.", "At a charge of 0 it or the atoms near it can rearrange, but the best such structure that was found misses being stable by 0.55 eV where it comes nearest: one O atom nearby moves 1.8 Å towards the site, and then has 1 C at 1.24 Å, while one other O atom moves 1.7 Å, and two O have formed a bond of 1.48 Å.", "At a charge of −1 the defect can capture an electron from the conduction-band bottom, which frees 4.21 eV. The atoms then move, by 2.6 amu^½ Å in mass-weighted distance, and give 1.24 eV to phonons, so the emission peaks at 2.97 eV. Of that relaxation, 0.38 eV is the correction for the cell's size, mostly for the ions' polarisation beyond it. The motion and its forces are only those within the cell. By the forces that set off that motion, the phonons' mean energy is 102 meV, and so the Huang–Rhys factor is 12. That makes the band 0.84 eV wide at half its height in the cold, and 0.86 eV at 300 K. The two states' parabolas cross 1.8 eV up, which is the classical barrier to capture without light. Any error in HSE06's gap passes into these energies. Stiff modes rule the phonons' mean energy, so the Huang–Rhys factor is a lower bound. The electron is taken from its band's edge, though by this method it first traps itself in this crystal, by 0.59 eV, which would lower the zero-phonon line by as much. In our tests in GaN, this method's emission peaks were 0.15 to 0.9 eV too low.", "These further numbers aren't settled. A state at a charge of +2 isn't counted, since this method can't put a further, loosely held hole on the same footing as the trapped first one. If it is counted, then by r²SCAN's own states, at +4, +3, +2, +1, 0, −1 and −2, without the trapped one, (+2/0) lies 0.38 eV above the valence-band top, (0/−2) lies 0.65 eV above the valence-band top and the metastable (0/−1) lies 0.77 eV above the valence-band top. A carrier in a wide orbital is counted from its band edge there, and moves with it from r²SCAN to HSE06. The energy of so spread a hole depends on the cell. At its one k-point, the perfect crystal's highest filled level lies 0.10 eV below the valence-band top.", "By this method a hole also traps itself in the perfect crystal, by 0.37 eV, so no more than the rest of its depth binds it to the defect.", "These numbers aren't settled, and are only for information. With the Fermi level at the valence-band top, the formation energy came out at 4.62 eV or less at a charge of 0. A bound isn't a run's energy, but that of the next charge with a weakly bound carrier added.", "O₂ is taken as no richer than at 1000 K and 1 bar, and all else is at 0 K. With the Fermi level less than 2.59 eV below the conduction-band bottom its energy is below zero, so it would form until it had pushed the Fermi level back.", "Only the nearest neighbours are listed, so longer bonds may be left out. HSE06 often makes so wide a gap too narrow, by a few tenths of an eV or, in the widest, by over 2 eV, so levels may lie further from one edge or both than is given, and one just inside the true gap may be missed. The edges' error also passes into the formation energies of charged states, and of those with a shallow or localised carrier.", "The remaining notes are on the crystal's structure and ground state.", "Learned potentials relaxed some other structures of this formula and put them higher, and DFT didn't calculate them, so one may still be lower."]}, "run_times": {"this_property": ["Our DFT code, r²SCAN single point (10 atoms, 100 k-points): 6 s on 4 vCPUs (AMD EPYC).", "Our DFT code, HSE06 single point with band energies (10 atoms, 4×4×4 k-mesh, bands at 2 k-points): 12 s on 16 vCPUs (AMD EPYC).", "Our DFT code, r²SCAN single point with band energies (10 atoms, 200 k-points, bands at 4 k-points): 6 s on 4 vCPUs (AMD EPYC).", "Our DFT code, r²SCAN DFPT Γ-point phonons, permittivity and Born charges with their ground state (10 atoms, 100 k-points, further k-points of its own for the field's response): 12 s on 16 vCPUs (AMD EPYC).", "pydefect, finite-size charge corrections, 37 runs: 2 to 6 s each on 4 vCPUs, summing to 90 s.", "Its runs, timed or not, include those on the perfect crystal, and any on an element, but not those behind its hull of competing phases."]}}